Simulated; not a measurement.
{"formula": "V11Cr", "space_group": "Cmmm", "property": "magnetic ground state among collinear orders", "method": {"name": "r²SCAN", "program": "dft", "known_error": "On metals of V to Ni other than oxides and halides in our tests, it told rightly whether a magnet has a net moment or is an antiferromagnet in 82 of 96, made strong magnets' net moments 14% too large on average, and gave moments to 13 of 22 that have no magnetic order. Its competing phases and elements may have used any of our builds. Put on one zero, their energies agreed within 0.13 meV per atom in nine of ten, but about one magnetic run in fifty ended in another state."}, "notes": ["The moments are spins alone, and a site's is that within a sphere whose radius is about 0.4 of its atom's shortest bond.", "A label such as V3 counts that element's sites, in the structure's order.", "r²SCAN puts the magnetic metals Cr, Fe and Co too low in energy beside many of their compounds, so one that has been made can seem unstable, most of all where that element is among its competing phases.", "Plain r²SCAN's moments in the antiferromagnetic metals that we tested were about right where the measured ones are large, but 1 to 2 μB too high where those are about 2 μB or less. Plain r²SCAN also gives moments, small or large, to many metals that have no magnetic order."], "caution": "Some of these results are doubtful; see the notes after them.", "structure": {"cell": {"a": 4.219, "b": 12.65, "c": 5.959}, "sites": [["V", "2a", 0, 0, 0], ["V", "4i", 0, 0.3342, 0], ["V", "4j", 0, 0.3311, 0.5], ["V", "4l", 0, 0.5, 0.2505], ["V", "8n", 0, 0.1663, 0.2514], ["Cr", "2d", 0, 0, 0.5]], "relaxed_in": "r²SCAN", "starting_structure": "a guess, made by putting other elements into another crystal's structure, and relaxing or resizing it with learned potentials"}, "values": {"magnetic_order": "antiferromagnetic", "kind_of_order_is_decided_in_this_method": false, "net_moment_μB_per_formula_unit": 0.0, "site_moments_μB": {"V3": [0.51, -0.51], "V4": [0.81, -0.81], "V5": [0.6, -0.6], "Cr": [1.69, -1.69]}, "list_of_orders": [{"order": "spins opposed in all of the Cr–V5 pairs at 2.53 Å, all of the Cr–V4 pairs at 2.55 Å, none of the V3–V5 pairs at 2.56 Å, all at 2.59 Å and none of the V3–V4 pairs at 2.59 Å (0.2 to 0.6 μB on only 8/11 of the V and 1.2 μB on Cr)", "energy_meV_per_magnetic_atom": -3.1}, {"order": "spins opposed in all of the Cr–V4 pairs at 2.55 Å and all of the V3–V4 pairs at 2.59 Å (0.3 to 0.7 μB on only 7/11 of the V and 0.5 μB on Cr)", "energy_meV_per_magnetic_atom": -1.3}, {"order": "spins opposed in all of the Cr–V5 pairs at 2.53 Å, all of the Cr–V4 pairs at 2.55 Å, none of the V3–V5 pairs at 2.56 Å, all of the V2–V5 pairs at 2.58 Å and none of the V3–V4 pairs at 2.59 Å (0.2 to 0.7 μB on only 6/11 of the V and 0.6 μB on Cr)", "energy_meV_per_magnetic_atom": -0.1}, {"order": "spins opposed in all of the Cr–V5 pairs at 2.53 Å, all of the Cr–V4 pairs at 2.55 Å, none of the V3–V5 pairs at 2.56 Å, none at 2.59 Å and none of the V3–V4 pairs at 2.59 Å (0.2 to 0.6 μB on only 9/11 of the V and 0.8 μB on Cr)", "energy_meV_per_magnetic_atom": 0}]}, "ground_state": {"method": "r²SCAN", "program": "dft", "energy_above_hull_meV_per_atom": 5}, "notes_on_the_results": {"notes": ["By their coarse meshes of k-points, the list's energies can be several meV off.", "The magnetic order is undecided, since the lowest states are too close to rank with confidence. One of them has a net moment of 1.9 μB per formula unit, and the values are for another. Spins are parallel out to 2.56 Å, and opposed in all of the Cr–V5 pairs at 2.57 Å and in all of the V3–V5 pairs at 2.58 Å.", "This is the lowest state found from 63 collinear starts. The list's distances and energies, per magnetic atom, are from rougher runs with fewer k-points, on the structure relaxed from parallel spins. The order that ends lowest has all of Cr–V5 at 2.53 Å, all of Cr–V4 at 2.55 Å, all of V3–V5 at 2.56 Å, none at 2.59 Å and all of V3–V4 at 2.59 Å opposed. With the two compared states relaxed and with the full k-points, this state lies 7.0 meV per magnetic atom below the state that parallel spins led to. Some spins of a parallel start turned over by themselves, so there is no relaxed parallel state to compare with. The list leaves out further states, from −0.1 up. The atoms that count as magnetic here are 8/11 of the V and all of the Cr."]}}